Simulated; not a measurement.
{"formula": "Li3Mn2ScSe6", "space_group": "C2/m", "property": "relaxed structure and formation energy", "method": {"name": "r²SCAN", "program": "dft", "known_error": "On magnetic metals in our tests, it missed measured formation enthalpies by 0.08 eV per atom and volumes by 2% on average. Its competing phases and elements may have used any of our builds. Put on one zero, their energies agreed within 0.13 meV per atom in nine of ten, but about one magnetic run in fifty ended in another state."}, "notes": ["A learned potential took the relaxation's first steps, and DFT finished it. No distortion of lower symmetry was looked for, except any that an order of spins or orbitals brings, so the crystal may be unstable against one.", "The hull is built from a list of measured and predicted phases of these elements, in the same method. Most of those were relaxed by a learned potential and then loosely by DFT, which in a few left the potential's cell as it was.", "In our tests the cohesive energies of 22 transition metals missed by 0.4 eV per atom on average, and a compound carries its elements' errors in proportion.", "The states at the Fermi level are averaged over about 0.1 eV.", "A label such as Li1 counts that element's sites, in the structure's order.", "Our list of phases has no other structure of this formula, so none was compared.", "Without a U, r²SCAN can turn an insulating sulfide or selenide with moments into a metal, as r²SCAN did GaV₄S₈ in our tests, though most such metals had no gap in HSE06 either.", "r²SCAN can give a metal moments that are too large, or that the real one lacks, and can choose the wrong order."], "values": {"formation_energy_eV_per_atom": -1.268, "energy_above_hull_meV_per_atom": 25, "cohesive_energy_eV_per_atom": 3.8, "band_gap_eV": 0.0, "states_at_fermi_level_per_eV_per_atom": 0.29, "unenhanced_sommerfeld_coefficient_mJ_per_K2_per_mol_of_atoms": 0.69, "density_g_per_cm3": 4.6, "volume_Å3_per_atom": 19.53, "magnetic_order": "ferromagnetic", "kind_of_order_is_decided_in_this_method": true, "net_moment_μB_per_formula_unit": 8.0, "dimensions_of_bonding": 3, "is_polar": false, "nearest_neighbours_Å": {"Mn–Se": 2.6, "Li–Se": 2.68, "Sc–Se": 2.69}, "neighbours": {"Li1": "6 Se (2 at 2.69 and 4 at 2.77 Å) [LiSe₆ octahedron, angles 85 to 95°]", "Li2": "6 Se (2 at 2.68, 2 at 2.78 and 2 at 2.79 Å) [LiSe₆ octahedron, angles 86 to 96°]", "Mn": "6 Se (2 at 2.60, 2 at 2.62 and 2 at 2.63 Å) [MnSe₆ octahedron]", "Sc": "6 Se (4 at 2.69 and 2 at 2.70 Å) [ScSe₆ octahedron]", "Se1": "2 Mn at 2.62 Å, 3 Li (1 at 2.69 and 2 at 2.79 Å) and 1 Sc at 2.70 Å", "Se2": "2 Mn at 2.60 and 2.63 Å, 3 Li (1 at 2.68, 1 at 2.77 and 1 at 2.78 Å) and 1 Sc at 2.69 Å"}, "shortest_distances_of_other_pairs_Å": {"Li–Li": 3.72, "Mn–Mn": 3.75, "Mn–Sc": 3.76, "Li–Mn": 3.84, "Li–Sc": 3.85}, "lowest_mixture_of_other_formulas": [{"formula": "LiScSe2", "space_group": "R-3m", "share_of_atoms": 0.333, "formation_energy_eV_per_atom": -1.831, "structure_is_by_analogy": true}, {"formula": "Li2Se", "space_group": "Fm-3m", "share_of_atoms": 0.25, "formation_energy_eV_per_atom": -1.429, "structure_is_from": "the Materials Project"}, {"formula": "MnSe2", "space_group": "P-3m1", "share_of_atoms": 0.25, "formation_energy_eV_per_atom": -0.675, "structure_is_by_analogy": true}, {"formula": "MnSe", "space_group": "F-43m", "share_of_atoms": 0.167, "formation_energy_eV_per_atom": -0.94, "structure_is_from": "the Materials Project"}], "energy_above_that_mixture_meV_per_atom": 25}, "structure": {"cell": {"a": 6.514, "b": 11.312, "c": 6.724, "beta": 108.87}, "sites": [["Li", "2a", 0, 0, 0], ["Li", "4g", 0, 0.3295, 0], ["Mn", "4h", 0, 0.1656, 0.5], ["Sc", "2d", 0, 0.5, 0.5], ["Se", "4i", 0.2371, 0, 0.7382], ["Se", "8j", 0.2491, 0.1712, 0.2657]], "relaxed_in": "r²SCAN", "before_relaxation": {"source": "a calculated one from the Alexandria database", "space_group": "C2/m", "cell": {"a": 6.511, "b": 11.291, "c": 6.751, "beta": 108.77}, "sites": [["Li", "2a", 0, 0, 0], ["Li", "4g", 0, 0.3317, 0], ["Mn", "4h", 0, 0.1659, 0.5], ["Sc", "2d", 0, 0.5, 0.5], ["Se", "4i", 0.2344, 0, 0.7373], ["Se", "8j", 0.2485, 0.1724, 0.2661]]}}, "notes_on_the_results": {"notes": ["Through its 6 Se, each Li shares edges with 6 Li, 4 Mn and 2 Sc, and corners with 4 Mn and 2 Sc. Through its 6 Se, Mn shares edges with 6 Li, 3 Mn and 3 Sc, and corners with 6 Li. Through its 6 Se, Sc shares edges with 6 Li and 6 Mn, and corners with 6 Li.", "The formation energy is relative to bcc Li, antiferromagnetic δ-Mn (lower in r²SCAN than its usual form), hcp Sc (ferromagnetic in r²SCAN, unlike the real metal; the moments lower that metal by about 40 meV per Sc atom) and trigonal Se.", "The MnSe₂ in the mixture lies 46 meV per atom below a measured form, which is in space group Pa-3 (COD 1010097).", "The MnSe in the mixture lies 40 meV per atom below its usual form, which is in space group Fm-3m (COD 1541251)."]}, "run_times": {"relaxation_and_ground_state": ["The learned potential PET-OMat, first guess at the structure, which DFT may not use (12 atoms): 7 s on 4 vCPUs (Intel Xeon).", "r²SCAN single point (12 atoms, 36 k-points, spin-polarised): 11 s on 4 vCPUs (AMD EPYC).", "r²SCAN single point, 17 runs (spin-polarised): from 6 s (12 atoms, 192 k-points, light settings) to 99 s (24 atoms, 96 k-points, light settings) on 16 vCPUs, summing to 8.3 min.", "r²SCAN relaxation, 3 runs (spin-polarised): from 20 s (12 atoms, 192 k-points, 6 steps) to 1.8 min (48 atoms, 48 k-points, 5 steps) on 16 vCPUs, summing to 2.8 min.", "r²SCAN single point with band energies, 2 runs (12 atoms, 8×8×8 k-mesh, spin-polarised): 41 s (bands at 18 k-points) and 59 s (bands at 282 k-points) on 16 vCPUs (Intel Xeon).", "Together these used 3.4 vCPU-hours."]}}